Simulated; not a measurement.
{"formula": "Sr3Cu2Sc2O5S2", "space_group": "I4/mmm", "property": "the gap in a hybrid that is tuned to an exact condition in this crystal", "method": {"name": "an optimally tuned hybrid, starting from the crystal as relaxed in r²SCAN", "program": "Our DFT code; Quantum ESPRESSO 7.5 and the patched development version 8.0dev_s227 for the tuning; Wannier90 4.0.3", "run_in": "an optimally tuned hybrid with spin–orbit coupling", "in_general": "It is a PBE-based variant of Wing et al.'s hybrid (arXiv:2012.03278). Exact exchange has a share 1/ε∞ at long range. At short range it is tuned until removing an electron from a valence Wannier function costs its level's depth. Elements beyond Ni bring spin–orbit coupling. On 16 simple solids' measured cells, ours missed measured gaps by 0.13 eV on average, 0.4 at worst, allowing for omitted zero-point motion. Quantum ESPRESSO gives the energies, Wannier90 the function, pydefect the images' term and our DFT code the bands. Our own scripts find the share and the function's level and spread, and take spin–orbit coupling and off-mesh edges from a simpler hybrid.", "caveats": ["With r²SCAN's permittivity in place of a hybrid's, this version's gaps lay 0.1 eV under the published method's on average in 16 solids, and 0.3 eV under at most."]}, "notes": ["The crystal as relaxed in r²SCAN was calculated, with no atom moved, in a hybrid based on PBE whose share of exact exchange changes smoothly with the distance between electrons, from one value to another, and is half-way at 1.3 Å. That distance, set by a range parameter of 0.2 per bohr, is held fixed. Quantum ESPRESSO and Wannier90 tuned the share, and our DFT code gave the bands."], "caution": "Some of these results are doubtful; see the notes after them.", "structure": {"cell": {"a": 4.068, "c": 25.936}, "sites": [["Sr", "2a", 0, 0, 0], ["Sr", "4e", 0, 0, 0.1445], ["Cu", "4d", 0, 0.5, 0.25], ["Sc", "4e", 0, 0, 0.4237], ["O", "2b", 0, 0, 0.5], ["O", "8g", 0, 0.5, 0.0864], ["S", "4e", 0, 0, 0.3009]], "relaxed_in": "r²SCAN", "starting_structure": "a measured one from the Crystallography Open Database"}, "values": {"band_gap_by_the_optimally_tuned_hybrid_in_eV": 3.62, "excess_of_the_least_direct_gap_over_the_band_gap_by_the_optimally_tuned_hybrid_in_eV": 0, "tuned_share_of_exact_exchange_at_short_range_in_%": 26.7, "spread_of_the_Wannier_function_that_it's_tuned_on_in_Å²": 0.6}, "notes_on_the_results": {"notes": ["At long range the share is 19.6%, the inverse of the electronic permittivity, which by perturbation theory in r²SCAN is 5.09, the mean of the principal values 4.70, 5.29 and 5.29.", "The share at short range was tuned on a Wannier function of the topmost isolated valence bands (31 per formula unit). Of the functions nearest to Cu, which make up 41% of the levels near the valence top, it had the highest mean level in a first trial. Its centre is at Cu, and its spread is 0.60 Å². The functions nearest to S make up 57%, and tuning on one of them could move the gap by a few tenths of an eV or more.", "In exact theory, taking an electron out of the highest filled level costs just that level's depth. A solid's bands are too spread out to show whether a hybrid obeys this, so it is asked of the function. In a cell of 56 atoms, with 0.38 eV added for the hole's periodic images, taking the electron out cost 0.17 eV more than the depth at a share of 24%, and 0.09 eV less than the depth at a share of 28%. A straight line through those gives the tuned share, 26.7%. An error of a tenth in the images' term would move that by 0.6 points.", "Band gap in the tuned hybrid, with spin–orbit coupling: 3.62 eV, direct, at Γ. Without the coupling the band gap is 3.63 eV."]}, "run_times": {"this_calculation": ["Our DFT code, r²SCAN DFPT permittivity and Born charges with their ground state (14 atoms, 100 k-points, further k-points of its own for the field's response): 31 s on 16 vCPUs (Intel Xeon).", "pydefect, image-charge correction: 1 s on 4 vCPUs (Intel Xeon).", "Our DFT code, PBE-based global hybrid single point with band energies (14 atoms, 49 k-points, bands at 1 k-point): 70 s on 16 vCPUs (Intel Xeon).", "Our DFT code, range-separated hybrid single point (14 atoms, 49 k-points): 20 s on 16 vCPUs (AMD EPYC).", "Our DFT code, r²SCAN+SOC single point with band energies (14 atoms, 25 k-points, with a search for the band edges over many further k-points): 13 s on 16 vCPUs (AMD EPYC).", "Our DFT code, PBE-based global hybrid+SOC single point (14 atoms, 49 k-points): 2.4 min on 16 vCPUs (AMD EPYC)."]}}